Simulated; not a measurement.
{"formula": "Ag2CuF4", "space_group": "Cmmm", "property": "magnetic ordering temperature, exchange couplings and magnons", "method": {"name": "r²SCAN+U (U = 3 eV on Cu) fit to collinear orders' energies, with a classical Monte Carlo", "program": "The DFT code and UppASD 6.0.2", "known_error": "Our tests had too few crystals with such spins to give its error."}, "notes": ["These values belong to the calculated collinear order, which may well not be the real one, and another order would have others.", "The couplings are from the energies of collinear orders, with the relaxed crystal held. 14 runs were made, in cells of up to 28 atoms. The k-meshes have 18 to 48 points.", "The Curie–Weiss temperature is much rougher than an ordering temperature, and can have the wrong sign where couplings compete.", "With the same couplings, quantum spins S would have mean-field and Curie–Weiss temperatures (S + 1)/S times as large as these classical ones.", "With a U the couplings and magnons may still be too strong. Classical spins order too low, which can hide that in the temperature.", "The remaining notes are on the crystal's structure and ground state.", "In our tests on five chlorides and bromides, the gap in r²SCAN with a U was up to 1.5 eV too narrow. We have tested no fluoride, whose gap may be several eV too narrow.", "r²SCAN+U can choose the wrong magnetic order, or give one to a crystal that really has none.", "Where Cu is beyond divalent, the gap and the moments can be false: r²SCAN with a U gave both to LaCuO₃, whose films are paramagnetic metals (Wang et al., arXiv:2504.07369, 2025)."], "caution": "Some of these results are doubtful; see the notes after them.", "values": {"curie_temperature_K": null}, "structure": {"cell": {"a": 7.724, "b": 9.223, "c": 3.148}, "sites": [["Ag", "4e", 0.25, 0.25, 0], ["Cu", "2c", 0.5, 0, 0.5], ["F", "4g", 0.3192, 0, 0], ["F", "4j", 0, 0.2954, 0.5]], "relaxed_in": "r²SCAN+U (U = 3 eV on Cu)", "starting_structure": "a calculated one from the Alexandria database"}, "ground_state": {"method": "r²SCAN+U", "program": "dft", "energy_above_hull_meV_per_atom": 54, "magnetic_order": "ferromagnetic", "kind_of_order_is_decided_in_this_method": false}, "notes_on_the_results": {"notes": ["Without a U, this fit gave KCuF₃ five times its measured temperature, so with spins on Cu none of the figures below is given as a value.", "They are fitted to E = −Σ J e·e over pairs of unit vectors, so a positive J favours parallel spins. There are 4 couplings, out to 6.8 Å, which take in those of longer bonds. The fit misses the energies by 0.00 meV per spin, where those energies span 0.88 meV per spin. The spins are Cu 1.0 μB, by the orders' net moments. One of the orders lies 0.20 meV per spin below the calculated order.", "The chief couplings in meV, each with the first atom's number of such neighbours: Cu–Cu +0.37 (2 at 3.15 Å), −0.02 (4 at 6.01 Å), −0.03 (2 at 6.30 Å), −0.02 (8 at 6.79 Å).", "All of one atom's couplings add up to: Cu +0.48 meV.", "Cooled in UppASD, the model ends in another collinear order, 0.20 meV per spin below this order. That gain is 45.2% of the cooled state's energy. In that state the Cu–Cu pairs at 6.01 Å that are parallel in this order have a mean cosine of −1.00, and the Cu–Cu pairs at 6.79 Å that are parallel in this order have a mean cosine of −1.00.", "In a classical Monte Carlo (UppASD) the cooled state orders at 1.8 K, against 3.4 K in mean field. That state isn't the collinear order that was calculated. The Curie–Weiss temperature is +1.9 K.", "The remaining notes are on the crystal's structure and ground state.", "The crystal lies 54 meV per atom above another structure of this formula, one from our own calculations in space group P2_1/c.", "The magnetic order is undecided, since the lowest states are too close to rank with confidence."]}, "run_times": {"this_property": ["r²SCAN+U single point, 12 runs (spin-polarised): from 19 s (14 atoms, 36 k-points) to 42 s (28 atoms, 3×3×3 k-mesh) on 4 vCPUs (AMD EPYC), summing to 5.5 min.", "r²SCAN+U single point, 2 runs (28 atoms, 24 k-points, spin-polarised): 18 to 20 s each on 16 vCPUs (AMD EPYC).", "UppASD, classical Heisenberg Monte Carlo temperature scan with the model's ground state (1 spin and 8 couplings per cell, supercells of some thousands of spins): 22 s on 16 vCPUs (Intel Xeon).", "Together these used 38 vCPU-minutes."]}}